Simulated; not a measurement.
{"formula": "Sr3CaGe2", "space_group": "Ibam", "property": "elastic stiffness", "method": {"name": "r²SCAN, from the stresses under strains of about 1% with the atoms relaxed, at 0 K", "program": "dft", "known_error": "In our tests of r²SCAN on semiconductors and insulators without moments, the bulk modulus was typically 6% from the measured one (167 crystals), and the shear modulus 4%, mostly too high (57)."}, "notes": ["The constants are the independent ones, in Voigt's notation, with x along a and y in the plane of a and b.", "The first three moduli are a polycrystal's, as Hill's means of Reuss's and Voigt's bounds, and they give the sound speeds and the Debye temperature. The hydrostatic bulk modulus is a single crystal's, in the limit of zero pressure. The minimum conductivity is Cahill's estimate of what vibrations alone would carry in the same solid fully disordered, at high temperature, and isn't the crystal's.", "An elastically stable crystal can still have unstable vibrations."], "values": {"bulk_modulus_GPa": 24.8, "shear_modulus_GPa": 14.9, "young_modulus_GPa": 37.3, "poisson_ratio": 0.25, "elastically_stable": true, "elastic_constants_GPa": {"C11": 29.9, "C12": 22.6, "C13": 9.9, "C22": 54.5, "C23": 23.2, "C33": 45.7, "C44": 9.6, "C55": 27.7, "C66": 20.8}, "density_g_per_cm3": 3.63, "hydrostatic_bulk_modulus_GPa": 22.8, "bulk_modulus_bounds_GPa": [22.8, 26.8], "shear_modulus_bounds_GPa": [13.3, 16.6], "universal_anisotropy_index": 1.4, "bulk_over_shear_modulus": 1.66, "young_moduli_along_x_y_z_GPa": [20.5, 31.6, 35.8], "linear_compressibilities_along_x_y_z_per_TPa": [28.3, -0.12, 15.8], "longitudinal_sound_speed_km_per_s": 3.51, "transverse_sound_speed_km_per_s": 2.03, "mean_sound_speed_km_per_s": 2.25, "debye_temperature_K": 207, "minimum_lattice_thermal_conductivity_W_per_m_K": 0.4}, "structure": {"cell": {"a": 7.453, "b": 15.444, "c": 7.129}, "sites": [["Sr", "4a", 0, 0, 0.25], ["Sr", "8j", 0.1928, 0.3107, 0], ["Ca", "4b", 0.5, 0, 0.25], ["Ge", "8j", 0.2313, 0.6135, 0]], "relaxed_in": "r²SCAN", "starting_structure": "a calculated one from the Alexandria database"}, "ground_state": {"method": "r²SCAN", "program": "dft", "energy_above_hull_meV_per_atom": 68, "magnetic_order": "none"}, "notes_on_the_results": {"notes": ["The remaining notes are on the crystal's structure and ground state.", "At its size, the gap in r²SCAN is typically 20 to 40% too narrow, by our tests, and can be under half the real one."]}, "run_times": {"this_property": ["r²SCAN relaxation in a fixed cell for the elastic constants, 7 runs (12 atoms, 128 k-points): from 11 s (1 step) to 30 s (4 steps) on 16 vCPUs (AMD EPYC), summing to 2.6 min.", "r²SCAN single point for the elastic constants (12 atoms, 128 k-points): 17 s on 4 vCPUs (AMD EPYC).", "Together these used 43 vCPU-minutes."]}}